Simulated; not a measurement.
{"formula": "Tm2Si2O7", "space_group": "C2/m", "property": "Seebeck coefficient against doping and temperature", "of": {"carriers": "holes"}, "method": {"name": "Boltzmann equation at a constant relaxation time, on r²SCAN's bands with spin–orbit coupling", "program": "VASP 6.6.1 and BoltzTraP2 26.3.1", "known_error": "In our only tests with gaps over 1 eV in r²SCAN, on three oxides and TiCoSb, whose gaps reach 2.2 eV, it fell short of all 14 measured coefficients, typically by a third."}, "notes": ["The bands are VASP's, with its own PAW files, since our DFT code can't give spin–orbit coupling with the PAW files that we made to hold 4f in the core. So their gap without the coupling can differ from the ground state's.", "BoltzTraP2 interpolated the bands from 185 k-points that symmetry leaves distinct, and misses further points near the edges by about 1 meV.", "Each mass is that of one parabolic band with as many holes and the same conductivity or Seebeck coefficient.", "The values without an axis are for grains of all orientations side by side. In so low a symmetry the axes are the conductivity's principal ones, which are found anew at each doping and temperature.", "While one sign of carrier conducts, the coefficient depends on how the relaxation time changes with energy, and not on its length. The second set of values has scattering in proportion to the density of states, which in doped crystals missed measurements by more, nearly always falling short, and sometimes had the wrong sign.", "Doping only moves the Fermi level in the static crystal's bands, which is crude at 10²¹ per cm³. Phonon drag and polarons are left out, and whether the crystal can be so doped or so heated isn't calculated.", "The remaining notes are on the crystal's structure and ground state.", "Tm is calculated as trivalent, with its 4f electrons held in the core, so their moment and levels are left out. Its PAW file is pslibrary's, regenerated with an added f projector that was set by agreement with VASP.", "Tm's empty 4f level may really lie below the conduction band, and narrow the gap.", "The gap in r²SCAN is usually too narrow, unless a real 4f level lies inside it."], "caution": "Some of these results are doubtful; see the notes after them.", "values": {"net_doping_per_cm3": [1e+18, 1e+19, 1e+20, 1e+21], "seebeck_coefficient_microvolt_per_K": {"300 K": [688, 490, 296, 134], "600 K": [799, 600, 403, 215], "900 K": [848, 650, 452, 257]}, "seebeck_coefficient_with_scattering_by_density_of_states_microvolt_per_K": {"300 K": [609, 411, 217, 53], "600 K": [720, 521, 324, 142], "900 K": [788, 590, 392, 203]}, "seebeck_coefficient_by_axis_microvolt_per_K": {"best conducting": {"300 K": [676, 478, 285, 130], "600 K": [787, 588, 391, 203], "900 K": [830, 632, 434, 237]}, "second": {"300 K": [702, 504, 308, 146], "600 K": [821, 623, 426, 236], "900 K": [873, 675, 477, 282]}, "third": {"300 K": [715, 517, 322, 132], "600 K": [809, 611, 413, 226], "900 K": [867, 668, 470, 277]}}, "conductivity_over_relaxation_time_1e18_per_ohm_m_s": {"300 K": [0.0084, 0.084, 0.82, 6.9], "600 K": [0.0055, 0.055, 0.54, 4.9], "900 K": [0.0041, 0.041, 0.41, 3.8]}, "conductivity_over_relaxation_time_by_axis_1e18_per_ohm_m_s": {"best conducting": {"300 K": [0.016, 0.16, 1.5, 12], "600 K": [0.0096, 0.096, 0.95, 8.4], "900 K": [0.0067, 0.067, 0.66, 6.2]}, "second": {"300 K": [0.0047, 0.047, 0.47, 4.4], "600 K": [0.0035, 0.035, 0.35, 3.3], "900 K": [0.003, 0.03, 0.29, 2.8]}, "third": {"300 K": [0.0045, 0.045, 0.45, 4.0], "600 K": [0.0034, 0.034, 0.33, 3.0], "900 K": [0.0027, 0.027, 0.27, 2.5]}}, "fermi_level_below_the_valence_band_top_eV": {"300 K": [-0.14, -0.08, -0.02, 0.06], "600 K": [-0.36, -0.24, -0.12, 0.01], "900 K": [-0.6, -0.42, -0.24, -0.05]}, "conductivity_mass_in_electron_masses": {"300 K": [3.4, 3.4, 3.4, 4.1], "600 K": [5.1, 5.1, 5.2, 5.7], "900 K": [6.9, 6.9, 6.9, 7.3]}, "seebeck_mass_in_electron_masses": {"300 K": [4.5, 4.5, 4.6, 5.2], "600 K": [5.3, 5.3, 5.3, 5.5], "900 K": [5.2, 5.2, 5.2, 5.2]}, "highest_power_factor_over_relaxation_time_1e10_W_per_m_K2_s": {"300 K": 12, "600 K": 23, "900 K": 25}, "doping_at_that_power_factor_per_cm3": {"300 K": 1e+21, "600 K": 1e+21, "900 K": 1e+21}, "seebeck_coefficient_at_that_power_factor_microvolt_per_K": {"300 K": 134, "600 K": 215, "900 K": 257}, "gap_of_these_bands_eV": 5.49}, "structure": {"cell": {"a": 6.773, "b": 8.844, "c": 4.718, "beta": 102.02}, "sites": [["Tm", "4g", 0, 0.3073, 0], ["Si", "4i", 0.2201, 0, 0.4117], ["O", "2c", 0, 0, 0.5], ["O", "4i", 0.384, 0, 0.7162], ["O", "8j", 0.2366, 0.1513, 0.2199]], "relaxed_in": "r²SCAN", "starting_structure": "a measured one from the Crystallography Open Database"}, "ground_state": {"method": "r²SCAN", "program": "our DFT code", "energy_above_hull_meV_per_atom": 0, "magnetic_order_without_4f_moments": "none"}, "notes_on_the_results": {"notes": ["The bands have a gap of 5.49 eV, against a gap of 5.49 eV without spin–orbit coupling. The 4f electrons of Tm are held in the core. That leaves out their moments, which would scatter the carriers, and their levels, which may lie in the gap and trap them.", "Within 0.3 eV of their top, the valence bands have maxima at Γ (one valley), at the zone-boundary point k = (0, 0, 0.5) (one valley, 0.05 eV lower), at the zone-boundary point k = (0.5, 0.5, −0.5) (2 valleys, 0.14 eV lower), at the zone-boundary point k = (0, 0, 0.5) (one valley, 0.16 eV lower) and further off at other points. Here k is in the reciprocal axes of the conventional cell. Valleys with a barrier of under 15 meV between them count as one.", "The highest power factor is sought among the dopings of 10¹⁷ to 10²¹ per cm³ that give the coefficient the carriers' own sign, and leave the Fermi level within 0.5 eV of the gap. At 300, 600 and 900 K it is still rising at one of those limits."]}, "run_times": {"this_property": ["VASP, r²SCAN single point, 2 runs (11 atoms): 43 s (36 k-points, light settings) and 2.6 min (160 k-points) on 4 vCPUs (AMD EPYC).", "VASP, r²SCAN single point with band energies (11 atoms, 75 k-points, bands at 119 k-points): 5.2 min on 4 vCPUs (AMD EPYC).", "VASP, r²SCAN+SOC single point with band energies, 3 runs (11 atoms, 75 k-points): from 6.8 min (bands at 40 k-points) to 8.3 min (bands at 80 k-points) on 16 vCPUs, summing to 23 min.", "BoltzTraP2, band interpolation and Boltzmann transport (11 atoms, 9 bands, 185 irreducible k-points): 10 s on 4 vCPUs (AMD EPYC).", "BoltzTraP2, band interpolation and search for valleys (11 atoms, 9 bands, 185 irreducible k-points): 4 s on 4 vCPUs (AMD EPYC).", "Together these used 6.8 vCPU-hours."]}}